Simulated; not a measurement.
{"formula": "GeTe", "space_group": "R3m", "property": "the elastic constants, and the bulk, shear and Young's moduli", "method": {"name": "small strains, starting from the crystal as relaxed in vdW-DF2", "program": "VASP 6.6.1", "run_in": "vdW-DF2", "as_run": ["These runs relaxed the crystal again, and strained it, with the PAW file Te_sv_GW, which has Te's 4s, 4p and 4d shells in the valence.", "VASP strained the relaxed crystal, in vdW-DF2."], "by_quantity": ["bulk modulus: vdW-DF2, Hill's mean"], "in_general": "The cell is strained slightly along each independent direction, its atoms are relaxed, and the elastic constants are read from the stresses, in the ground state's own method and magnetic order. The moduli are Hill's means for a dense polycrystal at 0 K. They say how a perfect crystal gives at first, and nothing of when it yields or breaks. Our DFT code, VASP or ABINIT gives the forces and stresses, and our own scripts fit the constants to them. Outside our DFT code they also relax the atoms, and they correct VASP's stress for its cutoff."}, "notes": ["VASP strained the relaxed crystal, in vdW-DF2."], "caution": "Some of these results are doubtful; see the notes after them.", "structure": {"cell": {"a": 4.362, "c": 12.302}, "sites": [["Ge", "3a", 0, 0, 0], ["Te", "3a", 0, 0, 0.4529]], "relaxed_in": "vdW-DF2", "starting_structure": "a calculated one from the Materials Project"}, "values": {"bulk_modulus_in_GPa": 21, "shear_modulus_in_GPa": 12, "Young's_modulus_in_GPa": 30}, "notes_on_the_results": {"notes": ["Elastic constants in GPa (atoms relaxed under strains of about 1%, x along a and y in the plane of a and b): C₁₁ = 56.8, C₁₂ = 16.4, C₁₃ = 13.7, C₃₃ = 18.5, C₄₄ = 10.1, C₁₄ = −6.6.", "A polycrystal, by Hill's mean: bulk modulus 21.1 GPa, shear modulus 11.7 GPa, Young's modulus 29.7 GPa, Poisson's ratio 0.27. The crystal is so anisotropic that the mean is only a rough guide, since Reuss's and Voigt's bounds put the bulk modulus between 17.7 and 24.4 GPa and the shear modulus between 9.5 and 14.0 GPa.", "These runs relaxed the crystal again, and strained it, with the PAW file Te_sv_GW, which has Te's 4s, 4p and 4d shells in the valence. The structure given here is from a relaxation with those shells frozen, and its volume is 0.8% smaller than theirs."]}, "run_times": {"this_calculation": ["VASP, vdW-DF2 single point for the elastic constants (2 atoms, 108 k-points, spin-polarised, light settings): 23 s on 16 vCPUs (AMD EPYC).", "VASP, vdW-DF2 relaxation for the elastic constants, 3 runs (2 atoms): from 48 s (108 k-points, 6 steps) to 92 s (7×7×7 k-mesh, 4 steps) on 16 vCPUs (AMD EPYC), summing to 3.6 min.", "The learned potential PET-OMat, finite-difference Hessian to precondition DFT's relaxation for the elastic constants, 7 runs (2 atoms): 8 to 19 s each on 4 vCPUs, summing to 79 s.", "VASP, vdW-DF2 relaxation in a fixed cell for the elastic constants, 5 runs (2 atoms, 800 k-points): from 88 s (2 steps) to 4.4 min (3 steps) on 16 vCPUs, summing to 15 min.", "Together these used 5.1 vCPU-hours."]}}